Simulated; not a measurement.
{"material": "GaN with Lu on 25% of the cation sites, stress-free", "wanted": "its permittivity, stiffness and piezoelectric constants", "series": ["GaN with 12 X on cation sites, in a cell of 48 formula units, stress-free: the element X changes", "GaN with n Lu on cation sites, in a cell of 48 formula units, stress-free: the number n changes"], "method": "Plane-wave PAW DFT in our DFT code, at 0 K, in a neutral periodic cell of 48 formula units, Ga36Lu12N48, with a smooth cutoff centred at 570 eV (510 in HSE06). Structures were searched with the learned potential PET-MAD, and relaxed on the forces of r²SCAN+rVV10. The cations are in one fixed quasi-random arrangement. The cell's a and c are relaxed, and it keeps its hexagonal shape. Values in r²SCAN, PBEsol, LDA and HSE06 are each relaxed again in that functional, on its own lattice. Gaps are between the last filled and the first empty level on four k-points that include Γ, after a search for lower electronic states. Optical permittivities and Born charges are by perturbation theory, on k-points that our DFT code refines. The ions' harmonic response, the stiffness and the Berry phases are by finite differences on a shifted 2×2×2 k-mesh, and in HSE06 on those four points.", "definitions": "Permittivities are relative and at fixed strain, stiffnesses are at fixed field, and piezoelectric constants are the proper ones. All are those of one domain, with no part from moving walls, hopping defects or a change of phase. Axis 3 is c, from a cation to the anion that it bonds along c, and the tensors are averaged about it. d33f = e33/C33 and e31f = e31 − e33·C13/C33 are a clamped film's, kt² = e33²/(e33² + ε₀·ε33·C33), and the sound speed is the longitudinal one at open circuit. The effective polar frequency is that at which one vibration with all the Born charges' strength would give the ions' part of the permittivity. The shifts are means along axis 3, for a field or a strain along it, and linearity is tested only there. Coordinations are Hoppe's effective ones.", "known_errors": ["Mean errors of r²SCAN+rVV10 against measurements at room temperature, with marks that were set beforehand: undoped wurtzites' stiffness, 5% on 15 values (mark 10%); undoped wurtzites' piezoelectric constants, 17% on 6 values (mark 20%); undoped wurtzites' static permittivity, 8% on 5 values (mark 15%); d33 in wurtzite alloys other than AlScN, 57% on 4 values (mark 30%), which misses; their gain in d33, 37% on 6 changes with doping (mark 50%); wurtzites' optical permittivity, 12% on 11 values (mark 10%) and 37% on 5 changes with doping (mark 50%), which misses.", "For GaN alone, the sizes were off by these amounts: static permittivity +0 to +1% (2 values); stiffness −2 to +5% (5 values); optical permittivity +1% (1 value).", "Most alloys' measured values are films' or resonators', and laboratories differ by up to about half, so that error may not all be the method's. Strained films, GaN's piezoelectric constants and hosts other than AlN, GaN and ZnO weren't checked against measurements.", "Against denser k-meshes, in three alloys, the semilocal permittivities, stiffnesses and e33 moved by 0.2% at most, and the shears' e by under 2%.", "In 8 polar cells VASP, along our DFT code's patterns of shifts, differed on average by 12.6% in the ions' part of ε33, 1.2% in e33 and 0.3% in C33.", "In 12 nitride alloys, the standard deviation between two or three quasi-random arrangements was 0 to 8% in e33, 1 to 12% in d33f and 0 to 5% in ε33."], "phases": {"wurtzite": {"static_permittivity_33": {"r²SCAN+rVV10": 12.32, "r²SCAN": 12.4, "PBEsol": 13.0, "LDA": 12.55, "HSE06": 12.13}, "static_permittivity_11": {"r²SCAN+rVV10": 10.27, "r²SCAN": 10.34, "PBEsol": 10.86, "LDA": 10.51, "HSE06": 10.0}, "optical_permittivity_33": {"r²SCAN+rVV10": 5.87, "r²SCAN": 5.85, "PBEsol": 6.41, "LDA": 6.27, "HSE06": 5.48}, "optical_permittivity_11": {"r²SCAN+rVV10": 5.74, "r²SCAN": 5.71, "PBEsol": 6.24, "LDA": 6.12, "HSE06": 5.36}, "e33_C_per_m2": {"r²SCAN+rVV10": 1.53, "r²SCAN": 1.45, "PBEsol": 1.48, "LDA": 1.55, "HSE06": 1.5}, "e31_C_per_m2": {"r²SCAN+rVV10": -0.56, "r²SCAN": -0.53, "PBEsol": -0.54, "LDA": -0.57, "HSE06": -0.54}, "e15_C_per_m2": {"r²SCAN+rVV10": -0.29, "r²SCAN": -0.27, "PBEsol": -0.28, "LDA": -0.3, "HSE06": -0.28}, "d33_pm_per_V": {"r²SCAN+rVV10": 9.7, "r²SCAN": 9.0, "PBEsol": 9.9, "LDA": 9.9, "HSE06": 9.3}, "d31_pm_per_V": {"r²SCAN+rVV10": -4.1, "r²SCAN": -3.8, "PBEsol": -4.2, "LDA": -4.2, "HSE06": -3.9}, "d15_pm_per_V": {"r²SCAN+rVV10": -3.9, "r²SCAN": -3.5, "PBEsol": -3.9, "LDA": -4.0, "HSE06": -3.5}, "d33f_pm_per_V": {"r²SCAN+rVV10": 5.89, "r²SCAN": 5.6, "PBEsol": 6.04, "LDA": 5.95, "HSE06": 5.82}, "e31f_C_per_m2": {"r²SCAN+rVV10": -1.26, "r²SCAN": -1.17, "PBEsol": -1.22, "LDA": -1.3, "HSE06": -1.21}, "thickness_coupling_kt2_percent": {"r²SCAN+rVV10": 7.6, "r²SCAN": 6.9, "PBEsol": 7.2, "LDA": 7.7, "HSE06": 7.5}, "C33_GPa": {"r²SCAN+rVV10": 260, "r²SCAN": 259, "PBEsol": 246, "LDA": 261, "HSE06": 258}, "C11_GPa": {"r²SCAN+rVV10": 281, "r²SCAN": 278, "PBEsol": 266, "LDA": 283, "HSE06": 282}, "C12_GPa": {"r²SCAN+rVV10": 136, "r²SCAN": 131, "PBEsol": 129, "LDA": 139, "HSE06": 131}, "C13_GPa": {"r²SCAN+rVV10": 119, "r²SCAN": 115, "PBEsol": 113, "LDA": 123, "HSE06": 115}, "C44_GPa": {"r²SCAN+rVV10": 76, "r²SCAN": 77, "PBEsol": 72, "LDA": 75, "HSE06": 79}, "sound_speed_along_c_km_per_s": {"r²SCAN+rVV10": 6.19, "r²SCAN": 6.17, "PBEsol": 6.02, "LDA": 6.13, "HSE06": 6.2}, "gap_eV": {"r²SCAN+rVV10": 2.42, "r²SCAN": 2.42, "PBEsol": 1.98, "LDA": 2.2, "HSE06": 3.16}, "lattice_constants_A": {"r²SCAN+rVV10": [3.312, 5.242], "r²SCAN": [3.319, 5.258], "PBEsol": [3.314, 5.249], "LDA": [3.283, 5.201], "HSE06": [3.325, 5.255]}, "what_explains_them_in_r²SCAN+rVV10": {"c_over_a": 1.583, "mean_u": 0.3846, "least_and_most_buckling_of_a_column_A": [0.38, 0.69], "volume_per_cation_site_A3": 24.9, "density_g_per_cm3": 7.34, "by_element": {"Ga": {"coordination": 4.0, "bond_A": 1.962, "bader_charge_e": 1.64, "born_charge_11_33_e": [2.7, 2.78], "shift_against_N_pm_per_MV_per_cm": 0.26, "shift_against_N_pm_per_percent_of_strain": 0.78}, "Lu": {"coordination": 4.0, "bond_A": 2.166, "bader_charge_e": 1.95, "born_charge_11_33_e": [2.84, 3.2], "shift_against_N_pm_per_MV_per_cm": 0.42, "shift_against_N_pm_per_percent_of_strain": 2.51}, "N": {"coordination": 3.8, "bond_A": 1.993, "bader_charge_e": -1.72, "born_charge_11_33_e": [-2.73, -2.89]}}, "largest_shear_stress_that_the_held_shape_leaves_GPa": 0.8, "effective_polar_frequency_11_33_per_cm": [521, 462], "ions'_part_of_the_permittivity_33": {"linear": 6.45, "between fields of ±1 MV/cm": 6.46}, "with_the_ions_clamped": {"e33_C_per_m2": -0.81, "C33_GPa": 377}, "ions'_part_of_e33_C_per_m2": {"linear": 2.34, "between strains of ±0.5%": 2.34}}}}, "changes": {"from": "GaN, stress-free", "the wurtzite phase's static permittivity along c": {"r²SCAN+rVV10": 1.78, "r²SCAN": 1.77, "PBEsol": 1.81, "LDA": 1.85, "HSE06": 1.85, "methods_agree_on_the_sign": "yes"}, "the wurtzite phase's e33, in C/m²": {"r²SCAN+rVV10": 0.74, "r²SCAN": 0.72, "PBEsol": 0.73, "LDA": 0.74, "HSE06": 0.73, "methods_agree_on_the_sign": "yes"}, "the wurtzite phase's d33 with its plane clamped, in pm/V": {"r²SCAN+rVV10": 3.93, "r²SCAN": 3.78, "PBEsol": 4.08, "LDA": 3.97, "HSE06": 3.9, "methods_agree_on_the_sign": "yes"}, "the wurtzite phase's thickness coupling kt², in %": {"r²SCAN+rVV10": 6.0, "r²SCAN": 5.5, "PBEsol": 5.7, "LDA": 6.0, "HSE06": 5.9, "methods_agree_on_the_sign": "yes"}, "the wurtzite phase's C33, in GPa": {"r²SCAN+rVV10": -144, "r²SCAN": -140, "PBEsol": -136, "LDA": -148, "HSE06": -143, "methods_agree_on_the_sign": "yes"}}, "r²SCAN+rVV10_structure_of_the_wurtzite_phase": {"cell_A": [[9.935, 0.0, 0.0], [0.0, 11.472, 0.0], [0.0, 0.0, 10.484]], "fractional_positions": {"Ga": "0.9992 0.0053 0.9982; 0.1611 0.2519 0.0016; 0.9983 0.1630 0.2507; 0.1609 0.4122 0.2466; 0.9918 0.0015 0.5024; 0.1498 0.2543 0.5008; 0.9932 0.1696 0.7512; 0.1568 0.4161 0.7528; 0.9990 0.4983 0.9971; 0.0022 0.6713 0.2541; 0.1528 0.9196 0.2588; 0.9930 0.4980 0.5041; 0.1533 0.7530 0.5061; 0.9885 0.6636 0.7459; 0.1575 0.9202 0.7463; 0.3287 0.1759 0.2647; 0.5053 0.4085 0.2588; 0.5115 0.2479 0.5001; 0.3325 0.4962 0.0077; 0.5016 0.7483 0.9953; 0.5101 0.9218 0.2581; 0.5126 0.7505 0.5062; 0.5048 0.9129 0.7450; 0.8365 0.2476 0.9984; 0.6713 0.1601 0.2597; 0.6762 0.9965 0.5045; 0.8341 0.2494 0.5049; 0.6770 0.1635 0.7462; 0.8389 0.4169 0.7534; 0.6664 0.5029 0.9977; 0.8373 0.7476 0.9979; 0.8395 0.9195 0.2533; 0.6790 0.5019 0.5068; 0.8342 0.7506 0.5023; 0.6789 0.6718 0.7526; 0.8417 0.9149 0.7476", "Lu": "0.1492 0.7513 0.9922; 0.3302 0.9998 0.0143; 0.5049 0.2556 0.0071; 0.3329 0.9951 0.4781; 0.3257 0.1632 0.7368; 0.5077 0.4179 0.7399; 0.3316 0.6727 0.2452; 0.3260 0.4938 0.4843; 0.3319 0.6698 0.7429; 0.6753 0.9933 0.9930; 0.8390 0.4125 0.2447; 0.6700 0.6720 0.2434", "N": "0.9995 0.0037 0.1879; 0.1614 0.2477 0.1913; 0.9944 0.1636 0.4387; 0.1392 0.4096 0.4306; 0.9968 0.0071 0.6885; 0.1431 0.2584 0.6859; 0.9990 0.1692 0.9396; 0.1646 0.4166 0.9429; 0.0159 0.5124 0.1822; 0.1534 0.7631 0.1966; 0.9959 0.6626 0.4426; 0.1411 0.9107 0.4422; 0.9983 0.5006 0.6913; 0.1438 0.7567 0.6950; 0.9785 0.6519 0.9292; 0.1549 0.9292 0.9311; 0.3308 0.0045 0.2309; 0.5026 0.2427 0.2144; 0.3285 0.1879 0.4537; 0.5218 0.4122 0.4484; 0.3323 0.9794 0.6875; 0.5167 0.2377 0.6855; 0.3231 0.1749 0.9436; 0.4995 0.4321 0.9436; 0.3349 0.4819 0.2027; 0.5003 0.7712 0.1796; 0.3321 0.6841 0.4580; 0.5244 0.9083 0.4417; 0.3164 0.4904 0.6869; 0.5213 0.7519 0.6901; 0.3372 0.6601 0.9571; 0.4963 0.9050 0.9292; 0.6716 0.0001 0.2008; 0.8327 0.2326 0.1856; 0.6735 0.1612 0.4461; 0.8333 0.4135 0.4510; 0.6743 0.9973 0.6944; 0.8340 0.2526 0.6914; 0.6804 0.1709 0.9305; 0.8331 0.4139 0.9459; 0.6546 0.4927 0.1833; 0.8508 0.7602 0.1846; 0.6721 0.6638 0.4490; 0.8354 0.9143 0.4412; 0.6894 0.5116 0.6929; 0.8357 0.7542 0.6879; 0.6701 0.6688 0.9448; 0.8546 0.9059 0.9328"}}, "run_times": ["one phase's search with PET-MAD, and its r²SCAN+rVV10 relaxations in our DFT code (96 atoms): 172 s on 4 vCPUs (AMD EPYC).", "one phase's search with PET-MAD, and its r²SCAN+rVV10 relaxations in our DFT code (96 atoms): 148 s on 8 vCPUs (AMD EPYC).", "r²SCAN+rVV10 relaxations and responses to fields and strains, for 1 phase, in our DFT code (96 atoms): 138 s on one H200.", "the phases relaxed again in r²SCAN, in our DFT code, with steps from PET-MAD (96 atoms): 92 s on 4 vCPUs (AMD EPYC).", "r²SCAN relaxations and responses to fields and strains, for 1 phase, in our DFT code (96 atoms): 102 s on one H200.", "the phases relaxed again in PBEsol, in our DFT code, with steps from PET-MAD (96 atoms): 65 s on 4 vCPUs (AMD EPYC).", "PBEsol relaxations and responses to fields and strains, for 1 phase, in our DFT code (96 atoms): 85 s on one H200.", "the phases relaxed again in LDA, in our DFT code, with steps from PET-MAD (96 atoms): 56 s on 4 vCPUs (AMD EPYC).", "LDA relaxations and responses to fields and strains, for 1 phase, in our DFT code (96 atoms): 82 s on one H200.", "HSE06 relaxations and responses to fields and strains, for 1 phase, in our DFT code (96 atoms): 292 s on one H200."]}